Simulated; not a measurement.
{"formula": "Co5Pd", "space_group": "C2/m", "property": "magnetocrystalline anisotropy and orbital moments", "method": {"name": "r²SCAN with spin–orbit coupling, in the projected form, by second variation, summed by tetrahedra, without the spins' canting", "program": "dft", "known_error": "On 20 ferromagnetic metals in our tests, given their measured structures and orders, it had the measured easy direction for 16 and the anisotropy constant within a factor of two for 10, but another order can reverse its sign. r²SCAN has no unique form for spins that can tilt. On 60 random magnets with small cells, in the DFT code but with smearing, older PAW data and coarser k-meshes, the spin–orbit part in its multicollinear form, which we trust less, differed from the projected form's by a median of 21%, and had the other sign for 6."}, "notes": ["The anisotropy field is 2K/M, the magnetic hardness is √(K/μ₀M²), and the bound on the energy product is for a coercivity as large as that field.", "The anisotropy is for 0 K, and includes the dipolar energy. We haven't tested the orbital moments against measurements.", "An element's sites are numbered as they come in the structure.", "The remaining notes are on the crystal's structure and ground state.", "r²SCAN puts the magnetic metals Cr, Fe and Co too low in energy beside many of their compounds, so one that has been made can seem unstable, most of all where that element is among its competing phases.", "r²SCAN can give a metal moments that are too large, or that the real one lacks, and can choose the wrong order."], "structure": {"cell": {"a": 8.41, "b": 2.547, "c": 7.155, "beta": 114.87}, "sites": [["Co", "2a", 0, 0, 0], ["Co", "4i", 0.3307, 0, 0.1548], ["Co", "4i", 0.3356, 0, 0.6825], ["Pd", "2c", 0, 0, 0.5]], "relaxed_in": "r²SCAN", "starting_structure": "a calculated one from the Alexandria database"}, "values": {"anisotropy_constant_MJ_per_m3": 0.7, "anisotropy_energy_meV_per_magnetic_atom": 0.061, "easy_axis": "[1 0 0.21]", "hard_axis": "b", "direction_is_clear_of_the_k_point_error": true, "anisotropy_field_T": 1.1, "magnetic_hardness_parameter": 0.58, "bound_on_the_energy_product_kJ_per_m3": 522, "spin_magnetisation_T": 1.62, "orbital_moments_μB": {"spins along [1 0 0.21]": {"Co1": 0.075, "Co2": 0.078, "Co3": 0.093, "Pd": 0.028}, "spins along [0.22 0 1]": {"Co1": 0.085, "Co2": 0.082, "Co3": 0.087, "Pd": 0.025}}}, "ground_state": {"method": "r²SCAN", "program": "dft", "energy_above_hull_meV_per_atom": 68, "magnetic_order": "ferromagnetic"}, "notes_on_the_results": {"notes": ["Spin–orbit coupling is added to the collinear state by second variation. In r²SCAN the spin moments within atomic spheres are Co1 1.97, Co2 1.98, Co3 2.05, Pd 0.28 μB.", "The easiest direction is [1 0 0.21]. Spins along [0.22 0 1] cost 0.061 meV per magnetic atom more, and along b, the hardest, 0.128. The barrier between the first two is K = 0.70 MJ/m³, to within about 0.05 from the k-points and how they are summed.", "In meV per magnetic atom, the energy along [0.22 0 1] less that along [1 0 0.21] is made of +0.048 from spin–orbit coupling in second variation with smearing, +0.009 from removing the smearing and +0.003 from the dipolar fields between the atoms (without a sample's shape). Half the change in each element's spin–orbit energy is Co −0.001, Pd +0.049. That splits what two elements cause together equally between them, and would add up to the first part if second order were exact.", "Orbital moments are means over a site's atoms, projected on orthogonalised (Löwdin) atomic orbitals, in second variation, and positive where parallel to the atom's spin.", "The dipolar part is summed over the spin density of the run without spin–orbit coupling. It leaves out each atom's field on itself, taking an atom to be all the points that lie nearest to it.", "In its projected form, r²SCAN sees the spin density only along the direction that is being tested, so a tilt of the spins away from that direction has no exchange field. Symmetry lets the spins cant when they lie along some of these directions. The projected form leaves out the energy of that canting, which can exceed the whole anisotropy, and reverse its sign.", "The finest k-mesh has 18,225 points. The directions' energies are summed on it by tetrahedra, which have no smearing but converge more slowly with the k-mesh. The density, the spin and orbital moments and the elements' shares have a Gaussian smearing of 0.1 eV. The PAW data and the cutoff, of 561 eV, are the defaults of the DFT code."]}, "run_times": {"this_property": ["r²SCAN single point (6 atoms, 675 k-points, spin-polarised): 68 s on 4 vCPUs (Intel Xeon).", "NumPy and SciPy, dipolar sum over the spin density: 4 s on 4 vCPUs (Intel Xeon).", "r²SCAN single point with force-theorem magnetic anisotropy, continued from the converged state, 2 runs (6 atoms, 675 k-points, spin-polarised): 10 min (5,400-point k-mesh for the non-self-consistent bands) and 40 min (18,225-point k-mesh for the non-self-consistent bands) on 4 vCPUs (Intel Xeon).", "Together these used 3.4 vCPU-hours."]}}